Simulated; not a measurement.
{"formula": "K5VO4F2", "space_group": "Amm2", "property": "Bader charges", "method": {"name": "r²SCAN, with Bader's analysis of the density", "program": "our DFT code", "known_error": "In our tests on over 100 crystals, our DFT code's and VASP's mean charges of an element differed by 0.01 e in the median, and by about 0.3 e at most, in perchlorates, where our DFT code's match a calculation with all the electrons."}, "notes": ["A Bader charge is not an oxidation state: in a salt it's usually smaller, and in an alloy it also counts how the atoms share the space.", "Our own script averages the atoms' charges, and gives any maximum of the density on a bond between two like atoms of a non-metal or metalloid to those atoms.", "The remaining notes are on the crystal's structure and ground state.", "In a chromate or an alkali metal's vanadate, the gap in r²SCAN can be too wide, as four were by 15 to 23% in our tests."], "values": {"mean_charges_e": {"K": 0.86, "V": 2.22, "O": -1.19, "F": -0.87}, "mean_basin_volumes_Å3": {"K": 19.9, "V": 7.8, "O": 19.0, "F": 18.1}}, "structure": {"cell": {"a": 7.63, "b": 9.573, "c": 6.181}, "sites": [["K", "2a", 0, 0, 0], ["K", "8f", 0.2623, 0.1866, 0.4843], ["V", "2b", 0.5, 0, 0.9856], ["O", "4c", 0.3167, 0, 0.1476], ["O", "4e", 0.5, 0.1444, 0.8205], ["F", "4d", 0, 0.2163, 0.7451]], "relaxed_in": "r²SCAN", "starting_structure": "a calculated one from the Alexandria database"}, "ground_state": {"method": "r²SCAN", "program": "our DFT code", "energy_above_hull_meV_per_atom": 33, "magnetic_order": "none"}, "notes_on_the_results": {"notes": ["The basins leave out 3% of the cell, where the density is under 0.001 electrons per bohr³."]}, "run_times": {"this_property": ["Our DFT code, r²SCAN single point with Bader charges (12 atoms, 160 k-points): 44 s on 4 vCPUs (Intel Xeon)."]}}